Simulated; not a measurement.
{"property": "hyperfine couplings of a paramagnetic defect, as ESR and ENDOR would see them", "host": "anatase TiO₂", "formula": "TiO2", "defect": "a vacancy of O next to a vacancy of Ti", "symbol": "v_O–v_Ti", "charge": -1, "spin_S": "1/2", "method": "Every coupling is calculated by DFT, and not measured, in the plane-wave PAW program VASP 6.6.1 (a patched build), with the tensors as in Szász, Hornos, Marsman and Gali (Phys. Rev. B 88, 075202). Each is under its method's name: the screened hybrid HSE06; DD-PBE0, an unscreened hybrid with a share of 1/ε∞ = 0.166 of exact exchange (with ε∞ from r²SCAN in our DFT code); the meta-GGA r²SCAN; or the GGA PBEsol. With less exact exchange a trapped carrier tends to spread further. The cell has 162 sites, on r²SCAN's lattice from our DFT code, with the Γ point alone, a cutoff of 400 eV and the PAW files O and Ti_sv. The starting structure and the spin came from an earlier search over sites, shapes and spins, in r²SCAN and HSE06 in our DFT code. HSE06 relaxed it at that spin, aiming at forces under 0.05 eV/Å. Each method was then made self-consistent at that one structure and spin, from HSE06's orbitals. The contact term includes VASP's perturbative term for the core's polarisation at O and Ti, which VASP finds with a GGA's potential in every method. The calculation is scalar-relativistic, with no spin–orbit coupling, and so has no g shift and no orbital term. It has no vibrations either. Nuclear spins, moments and abundances are from EasySpin's table, after Stone (IAEA INDC(NDS)-0658 and 0650).", "lab_check": "For nuclei other than transition-metal guests' own, the method passed its check against 73 measured couplings of 45 centres: HSE06's median error in a coupling's size was 7%, with 65 within 30%. DD-PBE0's was 7%, r²SCAN's 10% and PBEsol's 19%. HSE06's median error in 16 measured quadrupole couplings' sizes was 8%, and 58 of 71 centres had the point group of their source's model. Signs weren't checked, and many of the measured values were read from abstracts or from others' tables. Another 8 measured centres have no finished calculation.", "known_error": "In tests in HSE06 on a few centres, the largest coupling of the atom with the most spin changed by up to 7% in a cell twice as large (5 centres, in SiC, AlN, Si₃N₄ and HfO₂), by up to 3% with a higher cutoff and finer grids (9 centres), and by under 1% when relaxed further (10). In the first two of those tests, weaker couplings changed by up to 11% and 6%. All of those were at the Γ point. For five more centres in smaller cells of InGaZnO₄, In₂O₃ and ZnO, three of them at a mean-value point, the higher cutoff and finer grids changed none by over 4%. In narrower gaps the spin reaches further, and the errors are larger: for Se⁺ in Si, in PBEsol, 512 sites on a mesh changed the nearest Si's coupling by about 20%, and a weaker one by over a factor of two. Each PAW file was tested on a few small radicals or free ions, against all-electron X2C in PySCF in the same functional, with the coupling's operator by our own code. Each isotope below has VASP's error in a for the worst test with s-like spin, and for the worst with pure p or d spin, whose a comes from polarisation alone, where there was such a test. Those errors are percentages of the all-electron HSE06 value, and a positive one lies on the side away from zero. With p or d spin, much of r²SCAN's and PBEsol's difference from HSE06 in a is this error in the core's treatment, so b and the atoms' spins compare the functionals more fairly. The field gradients weren't tested in that way. Quadrupole couplings of B, Zn, Ga, Ge and In may be somewhat off. Searching 61 defects again, with three times the random moves, found a lower state at 7 of their 183 stable charges (4%).", "definitions": "Couplings are for H = S·A·I, with the state's whole spin S, and include the sign of the isotope's magnetic moment. The isotropic part a is the contact term. The axial part b is half of the dipolar principal value of largest size, so an axial tensor has a + 2b along its axis and a − b across it. At g = 2, 28.0 MHz splits a line by 1 mT. Vzz is the electric field gradient's principal value of largest size, and η is |Vxx − Vyy|/|Vzz|. In the methods other than HSE06, b and Vzz are from the principal values whose axes lie nearest to HSE06's. An atom's spin is the net spin, in electrons, of all the space that is nearer to it than to any other atom, so a vacancy's is shared among its neighbours. The parts by angular momentum are those within its PAW sphere, which misses much of a diffuse orbital and can take in some of a neighbour's. Places are in Å from the defect's middle. They and the axes are in the Cartesian frame of the primitive cell below. A small v is a vacancy.", "notes": ["In the search this charge was never the lowest, at any Fermi level in the gap, so it would be seen only out of equilibrium, as after light or irradiation."], "structure_in_HSE06": {"in_words": "A 6-fold site of Ti is empty. A 3-fold site of O is empty. The two empty sites are 1.93 Å apart. Of the host's other atoms, these have drawn apart: Ti–O from 1.93 to 3.03 Å.", "atoms_as_element_x_y_z_spin": ["O 0.00 2.16 1.20 0.00", "O -1.99 -0.88 -0.70 0.00", "O 0.00 -2.95 0.23 0.00", "O 2.00 -0.88 -0.69 0.00", "O 0.00 -0.92 1.89 0.00", "Ti 0.01 0.74 2.37 0.00", "Ti 0.00 3.07 -0.31 0.00", "O 0.00 -0.94 -2.64 0.89"]}, "spin_on_all_atoms_by_element": {"HSE06": {"O": 1.06, "Ti": -0.06}, "DD-PBE0": {"O": 1.06, "Ti": -0.06}, "r²SCAN": {"O": 1.07, "Ti": -0.07}, "PBEsol": {"O": 1.07, "Ti": -0.07}}, "isotopes": {"¹⁷O": {"I": "5/2", "γ/2π_MHz/T": -5.774, "Q_barn": -0.0256, "natural_abundance_percent": 0.038, "tests_on_radicals": {"with s-like spin": {"all_electron_a_in_HSE06_MHz": -275, "VASP's_error_percent": {"HSE06": 3, "r²SCAN": 15, "PBEsol": 6}}, "with pure p spin": {"all_electron_a_in_HSE06_MHz": -58.8, "VASP's_error_percent": {"HSE06": 5, "r²SCAN": 69, "PBEsol": 19}}, "VASP's_error_in_b_in_HSE06_percent": 2}}, "⁴⁷Ti": {"I": "5/2", "γ/2π_MHz/T": -2.404, "Q_barn": 0.302, "natural_abundance_percent": 7.44, "tests_on_radicals": {"with pure d spin": {"all_electron_a_in_HSE06_MHz": 54.8, "VASP's_error_percent": {"HSE06": 21, "r²SCAN": -7}}, "with s-like spin": {"all_electron_a_in_HSE06_MHz": -40.1, "VASP's_error_percent": {"HSE06": -18, "r²SCAN": 28, "PBEsol": -20}}, "VASP's_error_in_b_in_HSE06_percent": 6}}}, "about_the_shells": "No symmetry was imposed on the runs. The approximate point group has those of the crystal's operations that keep the nearby atoms within 0.07 Å (0.2 Å in a flexible network, if its bonds match), and the main spins and their couplings within 15%, in HSE06 or on a mesh if one was run. Spins and tensors are averaged over it, since the supercell and its k-point often have less symmetry than the defect. Where they split like nuclei by more than that, the group found is too low. A shell is the nuclei of one element that lie about as far from the defect's middle and whose principal values match within about 5% of the largest, by symmetry or by chance. Its values are their mean, and its place, neighbours and axis are those of one of them. Only the defect's own atoms, those with the most spin and the most strongly coupled are given, and none that lies nearly as close to the defect's image in the next cell. The values are for one frozen structure, whose spin can be gathered on fewer atoms than ESR finds. A real centre that hops or tunnels between like distortions shows their average, and one on another of the host's sites may differ.", "approximate_point_group": "Cs", "shells": [{"nucleus": "¹⁷O", "count": 1, "role": "the one with the most spin in HSE06", "place_Å": "0.00 -0.94 -2.64", "neighbours": "2 Ti at 1.98 Å", "spin_on_each_atom": {"HSE06": 0.893, "DD-PBE0": 0.861, "r²SCAN": 0.845, "PBEsol": 0.725}, "spin_in_its_sphere_in_HSE06": {"s": 0.012, "p": 0.71}, "isotropic_a_MHz": {"HSE06": -46.1, "DD-PBE0": -39.1, "r²SCAN": -95.6, "PBEsol": -25.0}, "core's_part_of_a_in_HSE06_MHz": 112, "axial_b_MHz": {"HSE06": -129, "DD-PBE0": -125, "r²SCAN": -124, "PBEsol": -104}, "principal_values_in_HSE06_MHz": [-305, 84.3, 82.4], "axis_of_b_in_HSE06": "0.00 1.00 -0.03", "quadrupole_coupling_eQVzz/h_MHz": {"HSE06": -15.0, "DD-PBE0": -14.5, "r²SCAN": -14.1, "PBEsol": -11.6}, "η_in_HSE06": 0.34}, {"nucleus": "¹⁷O", "count": 2, "place_Å": "-1.87 0.91 -3.02", "from_the_nearest_atom_with_the_most_spin_Å": 2.66, "neighbours": "3 Ti at 1.93 to 2.00 Å", "spin_on_each_atom": {"HSE06": 0.04, "DD-PBE0": 0.048, "r²SCAN": 0.052, "PBEsol": 0.071}, "spin_in_its_sphere_in_HSE06": {"s": 0.002, "p": 0.036}, "isotropic_a_MHz": {"HSE06": -10.7, "DD-PBE0": -10.1, "r²SCAN": -13.4, "PBEsol": -8.81}, "core's_part_of_a_in_HSE06_MHz": 5.92, "axial_b_MHz": {"HSE06": -7.12, "DD-PBE0": -8.14, "r²SCAN": -8.81, "PBEsol": -11.1}, "principal_values_in_HSE06_MHz": [-24.9, -3.65, -3.4], "axis_of_b_in_HSE06": "0.91 -0.38 0.15", "quadrupole_coupling_eQVzz/h_MHz": {"HSE06": -1.22, "DD-PBE0": -1.15, "r²SCAN": -1.06, "PBEsol": -1.15}, "η_in_HSE06": 0.34}, {"nucleus": "¹⁷O", "count": 2, "place_Å": "1.85 -2.81 -2.99", "from_the_nearest_atom_with_the_most_spin_Å": 2.65, "neighbours": "3 Ti at 1.94 to 1.98 Å", "spin_on_each_atom": {"HSE06": 0.039, "DD-PBE0": 0.046, "r²SCAN": 0.05, "PBEsol": 0.069}, "spin_in_its_sphere_in_HSE06": {"s": 0.002, "p": 0.035}, "isotropic_a_MHz": {"HSE06": -10.7, "DD-PBE0": -10.2, "r²SCAN": -13.4, "PBEsol": -9.01}, "core's_part_of_a_in_HSE06_MHz": 5.73, "axial_b_MHz": {"HSE06": -6.91, "DD-PBE0": -7.89, "r²SCAN": -8.55, "PBEsol": -10.9}, "principal_values_in_HSE06_MHz": [-24.5, -3.94, -3.69], "axis_of_b_in_HSE06": "0.90 -0.39 -0.17", "quadrupole_coupling_eQVzz/h_MHz": {"HSE06": -1.21, "DD-PBE0": -1.14, "r²SCAN": -1.02, "PBEsol": -1.08}, "η_in_HSE06": 0.4}, {"nucleus": "⁴⁷Ti", "count": 2, "place_Å": "1.98 -0.93 -2.49", "from_the_nearest_atom_with_the_most_spin_Å": 1.98, "neighbours": "6 O at 1.80 to 2.18 Å", "spin_on_each_atom": {"HSE06": -0.026, "DD-PBE0": -0.027, "r²SCAN": -0.029, "PBEsol": -0.028}, "spin_in_its_sphere_in_HSE06": {"s": -0.002, "p": -0.003, "d": -0.026}, "isotropic_a_MHz": {"HSE06": 4.49, "DD-PBE0": 4.06, "r²SCAN": 6.59, "PBEsol": 3.44}, "core's_part_of_a_in_HSE06_MHz": -1.43, "axial_b_MHz": {"HSE06": -0.16, "DD-PBE0": -0.16, "r²SCAN": -0.21, "PBEsol": -0.12}, "principal_values_in_HSE06_MHz": [4.77, 4.53, 4.18], "axis_of_b_in_HSE06": "0.10 0.03 1.00", "quadrupole_coupling_eQVzz/h_MHz": {"HSE06": -15.2, "DD-PBE0": -15.4, "r²SCAN": -15.3, "PBEsol": -16.3}, "η_in_HSE06": 0.86}], "agreement_between_methods": {"about": "Each is against HSE06. The overlap is 1 − Σ|s − s′|/Σ(|s| + |s′|) over all atoms, and is 1 where their spins are the same. The counts and the mean are over the shells above that have a principal value of 5 MHz or more in HSE06, and the mean is of the changes' sizes, in the principal value whose axis lies nearest to that of HSE06's largest.", "DD-PBE0": {"overlap_of_the_atoms'_spins": 0.97, "shells_with_the_same_sign_of_a": "3 of 3", "same_strongest_shell": true, "mean_change_in_the_largest_principal_value_percent": 6}, "r²SCAN": {"overlap_of_the_atoms'_spins": 0.95, "shells_with_the_same_sign_of_a": "3 of 3", "same_strongest_shell": true, "mean_change_in_the_largest_principal_value_percent": 20}, "PBEsol": {"overlap_of_the_atoms'_spins": 0.84, "shells_with_the_same_sign_of_a": "3 of 3", "same_strongest_shell": true, "mean_change_in_the_largest_principal_value_percent": 25}}, "host_crystal": {"space_group": "I4_1/amd", "primitive_cell_Å": ["-3.7775 0.0000 0.0000", "0.0000 -3.7775 0.0000", "1.8888 1.8888 4.7904"], "supercell_matrix": [[2, -1, 2], [1, -2, -2], [4, 1, 1]], "nearest_image_Å": 12.8}, "run_times": ["a rough start in PBEsol or PBEsol+U, an HSE06 relaxation, and the couplings in HSE06 and then in the three other methods, in VASP (160 atoms): 7,732 s on 16 vCPUs (AMD EPYC)."]}